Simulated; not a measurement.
{"formula": "YRu2Si2", "space_group": "I4/mmm", "property": "plasma frequency and Fermi velocity", "method": {"name": "r²SCAN", "program": "The DFT code and BoltzTraP2 26.3.1", "known_error": "In our tests on 28 metals, its plasma frequencies missed the measured ones by 13% in the median and were mostly too high, most of all in the magnets Fe and FeSn, at 1.7 and 2.6 times the measured."}, "notes": ["BoltzTraP2 interpolated the bands from 264 irreducible k-points. The sums over the Fermi surface are at 300 K, without spin–orbit coupling. The plasma frequency is Drude's, unscreened. All electrons are taken to have one mean free path λ, which isn't calculated. Correlations that make electrons heavier are left out."], "structure": {"cell": {"a": 4.166, "c": 9.534}, "sites": [["Y", "2a", 0, 0, 0], ["Ru", "4d", 0, 0.5, 0.25], ["Si", "4e", 0, 0, 0.3671]], "relaxed_in": "r²SCAN", "starting_structure": "a calculated one from the Materials Project"}, "values": {"plasma_frequency_eV": 4.72, "rms_fermi_velocity_1e5_m_per_s": 5.86, "resistivity_times_mean_free_path_1e-16_ohm_m2": 13.4, "lowest_plasma_frequency_eV": 4.24, "highest_plasma_frequency_eV": 5.54, "resistivity_times_mean_free_path_along_best_axis_1e-16_ohm_m2": 9.92, "resistivity_times_mean_free_path_along_worst_axis_1e-16_ohm_m2": 16.2}, "ground_state": {"method": "r²SCAN", "program": "dft", "energy_above_hull_meV_per_atom": 0, "magnetic_order": "none"}, "notes_on_the_results": {"notes": ["The plasma frequency is 4.24 eV in the ab plane and 5.54 along c, with a root mean square of 4.72.", "The resistivity times λ is 16.2 × 10⁻¹⁶ Ω m² in the ab plane and 9.92 along c, with a harmonic mean of 13.4."]}, "run_times": {"this_property": ["r²SCAN single point with band energies, 3 runs (5 atoms, 512 k-points): from 11 s (bands at 320 k-points) to 18 s (bands at 264 k-points) on 4 vCPUs, summing to 41 s.", "BoltzTraP2, band interpolation and Boltzmann transport, 2 runs (5 atoms, 5 bands): 7 s (89 irreducible k-points) and 7 s (264 irreducible k-points) on 4 vCPUs (Intel Xeon).", "Together these used 3.7 vCPU-minutes."]}}